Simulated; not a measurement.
{"material": "amorphous SiO₂/largely crystalline HfO₂ with an oxide layer of 75% Tc and 25% Ba", "family": "dipole layers between amorphous silica and largely crystalline hafnia", "design": {"dopant": "Tc", "codopant": "Ba", "share": 25}, "added_cations_1e14_per_cm2": {"Ba": 1.81, "Tc": 5.44}, "method": "Learned potentials made this structure. NEP89 quenched the two films, and PET-MAD relaxed them, and then, with every mass set to 25 u, melted the middle of the stack at 5000 K, held it at 3200 K for 4.5 ps, cooled it to 1400 K in 9 ps and then to 100 K, and relaxed it. r²SCAN at 500 eV (PAW, Γ point, dipole correction) then relaxed it for up to 12 steps, towards 0.12 eV/Å. Atoms tagged 0 stayed where the potentials put them, and those tagged 2 moved as one body. The undoped stacks' and crystalline oxides' values were calculated beforehand in the DFT code, with the same PAW files. A threshold shift is the vacuum step of a blank, which is the same stack with a layer of HfO₂, less this stack's. In trials with Tc alone, no chain of bonds joined the silica to the hafnia in 8 of 11 cells. The shift of such a cell is that of two separate faces with the oxide between them, and not of a bonded gate stack.", "check_against_measurements": "This method missed its check: for six elements, differences between mean shifts were 0.32 V off, where 0.25 was allowed and predicting no change gives 0.44. That supports a large change's direction, and not its size. The other quantities are unchecked. No measured shift was compared for Ba. No measured shift was compared for Tc.", "limits": "There is no silicon channel, gate metal or fixed charge, and the layer was put at the interface by hand. The potentials have no explicit long-range electrostatics. PET-MAD's energies favour large dipoles more than r²SCAN's do, so it probably exaggerates differences between layers. The slab's free faces can set its gap. The melt's height is fixed by an assumed volume for each oxide, which the added thickness mostly repeats.", "note": "This is one small glass. Its step scatters from glass to glass by 0.6 to 1.2 V, depending on the layer, so only the mean of many is a prediction. A state's shares are as the DFT code divides it among the atoms, and another division would give other shares.", "zero_of_the_shifts": "The blank only adds HfO₂ to HfO₂, which should shift nothing, yet its vacuum step lies 0.26 ± 0.05 V from that of the stack with no layer, for an unknown cause. So the zero of these shifts is unsure by about that much, and those from the blank were mostly more negative than the measured ones.", "r2SCAN": {"vacuum_step_hafnia_less_silica_eV": -1.747, "slab_gap_eV": 0.492, "highest_filled_state_shares": {"Si": 0.05, "O": 0.93, "Hf": 0.0, "Ba": 0.01, "Tc": 0.0}, "lowest_empty_state_shares": {"Si": 0.0, "O": 0.47, "Hf": 0.03, "Ba": 0.0, "Tc": 0.5}, "threshold_shift_V": -0.655, "largest_force_left_eV_per_angstrom": 0.094, "dopants": {"Ba": {"effective_coordination_number": 3.95, "oxygen_bond_angstrom": 2.571, "share_of_its_oxygens_on_Si": 0.38, "share_of_its_oxygens_on_Hf": 0.38}, "Tc": {"effective_coordination_number": 4.02, "oxygen_bond_angstrom": 1.729, "share_of_its_oxygens_on_Si": 0.0, "share_of_its_oxygens_on_Hf": 0.58}}, "Si_O_Si_bridges": 47, "oxygens_on_one_Si": 2, "O_O_bonds": 0}, "structure_from_the_learned_potentials": {"cell_angstrom": [10.5, 10.5, 32.0], "elements": "Si O O O O O Si Si Si O O Si O O O O Si O Si O O Si Si O O O Si O O Si O O Si Si O Si O Si O O Si Si Si O O O O O Si O O O O O O O O O Si O O O Si O Si O Si O O O Si O Hf Hf Hf O O O O O O O O O O O O Hf Hf Hf O O Hf Hf Hf O Hf Hf O Hf Hf O O O O O Hf O O O Hf Hf O Hf O O O Hf O Hf O O O O O O O O Hf O O O O O O Hf Hf Hf O Hf O O O O O O O O Ba O O O Tc O O Tc O Tc O O O Tc O O O Tc O Ba O O O O O O Tc", "tags": "1110001011101001010110000001010001111000110010010101001010110110100101012222112221122111111211222121212111221111211122122111122222122121222111221111111111111111111111111111111", "positions_angstrom": [[9.508, 6.043, 11.283], [9.003, 5.242, 9.976], [4.043, 10.001, 9.716], [1.648, 9.165, 5.75], [3.771, 7.743, 5.373], [7.476, 1.032, 6.014], [2.354, 2.184, 11.912], [8.667, 5.42, 8.427], [7.752, 6.471, 13.491], [1.632, 0.873, 12.499], [5.256, 3.478, 11.515], [5.131, 8.196, 6.16], [10.255, 9.597, 12.571], [7.151, 5.95, 8.307], [3.136, 3.356, 7.316], [6.608, 7.096, 12.396], [9.757, 3.975, 6.404], [8.686, 5.48, 12.553], [4.71, 3.02, 7.288], [3.359, 1.958, 10.662], [1.886, 4.463, 9.387], [0.182, 9.459, 6.366], [2.316, 7.725, 6.069], [6.136, 0.165, 8.036], [9.752, 8.157, 6.029], [8.655, 4.036, 7.593], [6.038, 0.501, 6.476], [2.065, 9.164, 11.3], [9.465, 2.635, 5.599], [1.701, 4.689, 10.987], [4.958, 1.707, 6.35], [1.26, 6.576, 5.65], [10.224, 6.617, 6.214], [3.587, 8.917, 10.843], [3.262, 2.777, 13.131], [4.94, 2.351, 10.392], [8.766, 7.767, 13.776], [5.891, 5.716, 7.318], [1.317, 1.88, 8.617], [0.708, 3.971, 7.121], [5.66, 10.25, 9.523], [4.187, 4.125, 12.619], [0.189, 0.71, 8.776], [9.818, 6.382, 7.786], [7.553, 9.482, 12.242], [0.458, 9.828, 7.942], [9.933, 0.17, 5.651], [5.903, 1.043, 10.505], [9.016, 1.282, 6.367], [1.187, 3.237, 11.539], [6.062, 6.858, 6.144], [0.143, 0.324, 10.331], [9.345, 1.273, 7.988], [4.539, 5.926, 8.209], [3.59, 7.491, 10.063], [2.402, 7.455, 7.679], [9.248, 7.655, 11.184], [9.585, 5.311, 5.476], [0.885, 10.207, 11.638], [3.122, 4.984, 11.695], [4.741, 8.423, 7.73], [4.705, 8.904, 12.046], [8.954, 8.674, 12.451], [5.104, 2.772, 8.832], [6.301, 8.553, 11.739], [5.697, 9.625, 5.653], [1.774, 3.389, 8.186], [0.617, 5.81, 11.362], [5.662, 4.224, 6.718], [4.679, 4.809, 13.916], [3.788, 7.325, 8.486], [6.364, 8.893, 10.11], [4.359, 4.542, 26.188], [7.859, 9.795, 26.206], [6.108, 1.878, 25.091], [7.859, 0.763, 24.813], [9.385, 7.147, 22.891], [3.977, 5.111, 21.924], [6.11, 8.501, 26.575], [4.36, 3.29, 24.603], [7.862, 8.544, 24.62], [3.904, 5.554, 19.151], [0.638, 1.866, 20.728], [6.106, 5.69, 26.62], [6.105, 0.444, 26.627], [6.097, 2.142, 22.879], [7.937, 0.015, 21.293], [7.255, 3.633, 19.338], [6.228, 10.039, 20.366], [3.804, 8.798, 22.557], [2.542, 7.241, 23.055], [4.359, 0.762, 24.806], [2.564, 0.976, 20.735], [0.761, 3.256, 22.384], [4.358, 9.797, 26.203], [0.858, 0.764, 24.806], [0.858, 4.544, 26.193], [5.288, 6.206, 20.42], [4.361, 8.542, 24.619], [7.92, 1.768, 22.04], [7.857, 4.542, 26.191], [3.683, 2.922, 17.463], [2.608, 0.447, 26.624], [8.822, 2.88, 20.566], [6.197, 10.32, 18.199], [6.416, 1.78, 20.106], [2.61, 7.132, 25.1], [9.605, 3.25, 26.566], [9.351, 8.63, 19.122], [6.526, 6.621, 22.458], [4.612, 3.249, 22.041], [2.222, 6.037, 21.485], [9.612, 8.503, 26.576], [7.759, 7.294, 18.535], [9.684, 2.046, 22.977], [2.664, 2.386, 22.509], [7.859, 6.018, 24.808], [9.608, 1.881, 25.095], [8.741, 10.01, 16.615], [9.61, 7.134, 25.101], [2.61, 5.691, 26.621], [3.801, 2.682, 20.138], [1.375, 10.067, 19.489], [8.524, 6.259, 20.492], [0.78, 5.176, 22.519], [2.61, 3.251, 26.558], [0.854, 3.29, 24.609], [9.61, 0.446, 26.627], [2.609, 1.88, 25.089], [7.858, 3.291, 24.606], [8.497, 4.497, 22.544], [9.608, 5.691, 26.621], [0.86, 6.015, 24.807], [10.327, 9.304, 21.63], [0.859, 8.541, 24.619], [2.685, 4.049, 18.786], [0.859, 9.797, 26.202], [6.109, 7.133, 25.099], [6.107, 3.249, 26.56], [4.975, 1.633, 18.421], [6.71, 5.603, 18.757], [1.596, 4.267, 20.442], [4.36, 6.016, 24.802], [2.609, 8.503, 26.573], [6.7, 8.077, 17.128], [9.258, 3.626, 18.37], [6.437, 7.994, 19.918], [6.353, 2.952, 17.774], [2.32, 1.732, 15.52], [1.492, 5.095, 17.414], [7.26, 5.871, 14.841], [1.087, 7.309, 20.189], [5.408, 9.4, 16.662], [9.306, 6.338, 17.468], [4.175, 8.232, 16.667], [9.611, 0.469, 15.51], [5.494, 9.639, 22.114], [8.208, 6.117, 22.196], [10.454, 5.31, 15.089], [3.882, 7.556, 20.966], [8.675, 0.722, 14.132], [0.277, 8.856, 20.103], [2.524, 10.189, 22.152], [10.093, 2.007, 16.164], [6.1, 4.299, 20.914], [10.122, 2.284, 19.137], [1.226, 2.411, 18.376], [5.366, 5.338, 16.169], [0.643, 10.241, 15.148], [9.386, 0.856, 18.743], [4.199, 0.2, 19.844], [0.952, 7.564, 16.219], [5.932, 9.66, 15.1], [4.301, 0.396, 16.841], [0.284, 6.066, 16.54]]}, "structure_after_r2SCAN": {"cell_angstrom": [10.5, 10.5, 32.0], "elements": "Si O O O O O Si Si Si O O Si O O O O Si O Si O O Si Si O O O Si O O Si O O Si Si O Si O Si O O Si Si Si O O O O O Si O O O O O O O O O Si O O O Si O Si O Si O O O Si O Hf Hf Hf O O O O O O O O O O O O Hf Hf Hf O O Hf Hf Hf O Hf Hf O Hf Hf O O O O O Hf O O O Hf Hf O Hf O O O Hf O Hf O O O O O O O O Hf O O O O O O Hf Hf Hf O Hf O O O O O O O O Ba O O O Tc O O Tc O Tc O O O Tc O O O Tc O Ba O O O O O O Tc", "tags": "1110001011101001010110000001010001111000110010010101001010110110100101012222112221122111111211222121212111221111211122122111122222122121222111221111111111111111111111111111111", "positions_angstrom": [[9.528, 6.076, 11.271], [9.011, 5.261, 9.981], [4.046, 10.01, 9.719], [1.648, 9.165, 5.75], [3.771, 7.743, 5.373], [7.476, 1.032, 6.014], [2.352, 2.211, 11.875], [8.667, 5.42, 8.427], [7.79, 6.521, 13.482], [1.647, 0.904, 12.474], [5.267, 3.496, 11.512], [5.131, 8.196, 6.16], [10.271, 9.639, 12.597], [7.151, 5.95, 8.307], [3.136, 3.356, 7.316], [6.631, 7.135, 12.409], [9.757, 3.975, 6.404], [8.719, 5.524, 12.558], [4.71, 3.02, 7.288], [3.365, 1.983, 10.642], [1.898, 4.467, 9.388], [0.182, 9.459, 6.366], [2.316, 7.725, 6.069], [6.136, 0.165, 8.036], [9.752, 8.157, 6.029], [8.655, 4.036, 7.593], [6.038, 0.501, 6.476], [2.082, 9.174, 11.328], [9.465, 2.635, 5.599], [1.711, 4.721, 10.977], [4.958, 1.707, 6.35], [1.26, 6.576, 5.65], [10.224, 6.617, 6.214], [3.596, 8.924, 10.843], [3.27, 2.8, 13.091], [4.954, 2.363, 10.386], [8.792, 7.817, 13.773], [5.891, 5.716, 7.318], [1.317, 1.88, 8.617], [0.708, 3.971, 7.121], [5.662, 10.263, 9.518], [4.203, 4.144, 12.605], [0.189, 0.71, 8.776], [9.818, 6.382, 7.786], [7.567, 9.519, 12.243], [0.458, 9.828, 7.942], [9.933, 0.17, 5.651], [5.902, 1.048, 10.518], [9.016, 1.282, 6.367], [1.188, 3.274, 11.544], [6.062, 6.858, 6.144], [0.149, 0.323, 10.334], [9.345, 1.273, 7.988], [4.539, 5.926, 8.209], [3.596, 7.499, 10.068], [2.402, 7.455, 7.679], [9.263, 7.69, 11.184], [9.585, 5.311, 5.476], [0.9, 10.224, 11.64], [3.127, 5.014, 11.708], [4.741, 8.423, 7.73], [4.722, 8.921, 12.045], [8.973, 8.716, 12.443], [5.104, 2.772, 8.832], [6.318, 8.585, 11.732], [5.697, 9.625, 5.653], [1.774, 3.389, 8.186], [0.637, 5.85, 11.355], [5.662, 4.224, 6.718], [4.674, 4.778, 13.944], [3.788, 7.325, 8.486], [6.381, 8.913, 10.11], [4.362, 4.965, 26.197], [7.862, 10.218, 26.215], [6.112, 2.301, 25.1], [7.862, 1.186, 24.823], [9.42, 7.571, 22.915], [4.026, 5.518, 21.949], [6.114, 8.923, 26.584], [4.363, 3.712, 24.612], [7.866, 8.967, 24.63], [4.023, 5.855, 19.122], [0.646, 2.188, 20.832], [6.11, 6.113, 26.63], [6.109, 0.867, 26.636], [6.104, 2.493, 22.895], [8.023, 0.314, 21.337], [7.296, 3.935, 19.407], [6.328, 10.344, 20.383], [3.866, 9.158, 22.553], [2.549, 7.647, 23.04], [4.362, 1.185, 24.815], [2.628, 1.36, 20.737], [0.77, 3.638, 22.441], [4.362, 10.22, 26.212], [0.862, 1.186, 24.816], [0.862, 4.967, 26.202], [5.352, 6.533, 20.441], [4.364, 8.965, 24.628], [7.938, 2.06, 22.089], [7.86, 4.965, 26.2], [3.718, 3.11, 17.536], [2.612, 0.869, 26.633], [8.868, 3.205, 20.624], [6.328, 10.574, 18.22], [6.526, 2.057, 20.104], [2.614, 7.555, 25.109], [9.608, 3.673, 26.576], [9.374, 9.013, 19.277], [6.582, 6.962, 22.424], [4.597, 3.649, 22.19], [2.26, 6.416, 21.512], [9.615, 8.926, 26.586], [7.866, 7.585, 18.579], [9.684, 2.434, 23.003], [2.673, 2.772, 22.588], [7.863, 6.441, 24.817], [9.611, 2.304, 25.104], [9.086, 10.111, 16.739], [9.614, 7.556, 25.11], [2.614, 6.114, 26.63], [3.869, 3.033, 20.266], [1.412, 10.423, 19.521], [8.642, 6.604, 20.523], [0.81, 5.559, 22.521], [2.613, 3.674, 26.568], [0.857, 3.713, 24.618], [9.613, 0.869, 26.637], [2.612, 2.302, 25.098], [7.862, 3.714, 24.615], [8.604, 4.904, 22.608], [9.612, 6.114, 26.63], [0.864, 6.438, 24.816], [10.466, 9.664, 21.728], [0.862, 8.964, 24.628], [2.832, 4.326, 18.869], [0.862, 10.22, 26.211], [6.113, 7.556, 25.108], [6.111, 3.671, 26.569], [5.111, 1.873, 18.389], [6.827, 5.912, 18.801], [1.647, 4.613, 20.447], [4.363, 6.438, 24.812], [2.612, 8.926, 26.582], [6.834, 8.342, 17.129], [9.358, 3.949, 18.421], [6.542, 8.3, 19.935], [6.421, 3.29, 17.808], [2.538, 1.912, 15.458], [1.586, 5.298, 17.45], [7.309, 5.943, 14.849], [1.151, 7.681, 20.181], [5.634, 9.683, 16.584], [9.521, 6.706, 17.587], [4.362, 8.579, 16.422], [9.861, 0.598, 15.582], [5.572, 9.954, 22.116], [8.284, 6.502, 22.22], [10.504, 5.572, 15.177], [3.944, 7.905, 20.95], [8.847, 0.858, 14.268], [0.338, 9.222, 20.182], [2.632, 10.584, 22.148], [10.366, 2.133, 16.236], [6.126, 4.601, 20.949], [10.225, 2.652, 19.215], [1.343, 2.647, 18.521], [5.431, 5.453, 16.159], [0.879, 10.404, 15.125], [9.447, 1.244, 18.807], [4.242, 0.551, 19.812], [1.221, 7.757, 16.222], [6.316, 9.98, 15.094], [4.588, 0.722, 16.711], [0.433, 6.334, 16.593]]}, "run_times": ["melt and quench of 2 cells with the learned potential PET-MAD, 64 runs (175 atoms): 2,248 to 10,662 s each on 4 vCPUs (AMD EPYC, Intel Xeon).", "r²SCAN relaxation, 127 runs (175 atoms): 218 to 2,602 s each on 16 vCPUs (AMD EPYC, Intel Xeon).", "HSE06 single point, 2 runs (175 atoms): 895 to 1,028 s each on 16 vCPUs (AMD EPYC)."]}